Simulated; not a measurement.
{"formula": "Hf3TiN", "space_group": "Pm-3m", "property": "Bader charges", "method": {"name": "r²SCAN, with Bader's analysis of the density", "program": "our DFT code", "known_error": "In our tests on over 100 crystals, our DFT code's and VASP's mean charges of an element differed by 0.01 e in the median, and by about 0.3 e at most, in perchlorates, where our DFT code's match a calculation with all the electrons."}, "notes": ["A Bader charge is not an oxidation state: in a salt it's usually smaller, and in an alloy it also counts how the atoms share the space.", "Our own script averages the atoms' charges, and gives any maximum of the density on a bond between two like atoms of a non-metal or metalloid to those atoms.", "Electrons between the atoms, as in an electride, count as an atom's unless the density has a maximum there.", "The values leave out spin–orbit coupling.", "The remaining notes are on the crystal's structure and ground state.", "r²SCAN can give a metal moments that are too large, or that the real one lacks, and can choose the wrong order."], "structure": {"cell": {"a": 4.442}, "sites": [["Hf", "3c", 0, 0.5, 0.5], ["Ti", "1a", 0, 0, 0], ["N", "1b", 0.5, 0.5, 0.5]], "relaxed_in": "r²SCAN", "starting_structure": "a calculated one from the Alexandria database"}, "values": {"mean_charges_e": {"Hf": 0.6, "Ti": 0.34, "N": -2.15}, "mean_basin_volumes_Å3": {"Hf": 19.6, "Ti": 16.8, "N": 12.0}}, "ground_state": {"method": "r²SCAN", "program": "our DFT code", "energy_above_hull_meV_per_atom": 101, "magnetic_order": "antiferromagnetic"}, "run_times": {"this_property": ["Our DFT code, r²SCAN single point with Bader charges (10 atoms, 8×8×8 k-mesh, spin-polarised): 38 s on 4 vCPUs (AMD EPYC)."]}}